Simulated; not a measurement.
{"formula": "Cs3AlGe2O7", "space_group": "C2/c", "property": "surface energy and band edges", "of": {"face": "(0 1 0)", "termination": "2 Cs, with O at 0.88 Å beneath it as cut"}, "method": {"name": "r²SCAN on a slab, with HSE06 for the band edges that are marked so", "program": "dft", "known_error": "In our tests on ten faces, ionisation energies were on average 0.4 eV off in HSE06 and 0.8 in r²SCAN, and up to 1.1 and 1.7 too low (MgO), and seven faces' affinities 0.3 and 0.4 eV off on average, and up to 0.9 and 1.2; the surface energy is untested."}, "notes": ["The cut breaks 20.2 Cs–O (3.21 to 3.53 Å) bonds per nm², for the two new faces together.", "The slab is bare and stoichiometric. A learned potential (PET-OMat) chose its cut and starting positions, from which r²SCAN relaxed it, with its middle held. A reconstruction may have been missed.", "The remaining notes are on the crystal's structure and ground state.", "The gap in r²SCAN is typically 20 to 30% too narrow, by our tests."], "values": {"surface_energy_J_per_m2": 0.18, "ionisation_energy_eV": 4.47, "electron_affinity_eV": 0.18, "ionisation_energy_hse06_eV": 5.26, "electron_affinity_hse06_eV": -0.03, "tensile_surface_stress_averaged_over_directions_N_per_m": 0.3, "outer_atoms_move_out_from_slab_middle_A": {"Cs": -0.15}}, "structure": {"cell": {"a": 9.684, "b": 17.272, "c": 7.657, "beta": 126.72}, "sites": [["Cs", "4e", 0, 0.0125, 0.25], ["Cs", "8f", 0.2112, 0.1956, 0.7307], ["Al", "4e", 0, 0.4415, 0.25], ["Ge", "8f", 0.1618, 0.4009, 0.7388], ["O", "4e", 0, 0.6444, 0.25], ["O", "8f", 0.1005, 0.3788, 0.476], ["O", "8f", 0.1403, 0.1361, 0.0607], ["O", "8f", 0.158, 0.4979, 0.2661]], "relaxed_in": "r²SCAN", "starting_structure": "a measured one from the Crystallography Open Database", "slab": {"atoms": 78, "thickness_A": 25.9, "surface_cell": {"a": 7.66, "b": 7.98, "gamma": 103.5}}}, "ground_state": {"method": "r²SCAN", "program": "dft", "energy_above_hull_meV_per_atom": 0, "magnetic_order": "none"}, "run_times": {"this_property": ["The learned potential PET-OMat, first guess at the structure, which DFT may not use (26 atoms): 12 s on 4 vCPUs (AMD EPYC).", "The learned potential PET-OMat, screening and relaxations of candidate slabs, 3 runs (at most 128 atoms): from 2.5 min (1 face) to 17 min (14 faces) on 16 vCPUs, summing to 23 min.", "r²SCAN relaxation in a fixed cell, 8 runs (cell with vacuum): from 28 s (52 atoms, 9 k-points, 5 steps) to 2.0 min (156 atoms, 2 k-points, 7 steps) on 16 vCPUs (AMD EPYC), summing to 7.0 min.", "r²SCAN single point, 11 runs (cell with vacuum): from 15 s (52 atoms, 4 k-points) to 99 s (156 atoms, 3 k-points) on 16 vCPUs, summing to 6.2 min.", "r²SCAN single point, 4 runs: from 10 s (26 atoms, 3×3×3 k-mesh) to 50 s (52 atoms, 4 k-points, cell with vacuum) on 4 vCPUs (AMD EPYC), summing to 88 s.", "r²SCAN single point with band energies, 4 runs (cell with vacuum): from 42 s (78 atoms, 9 k-points, bands at 20 k-points) to 4.4 min (156 atoms, 3 k-points, bands at 10 k-points) on 16 vCPUs, summing to 7.6 min.", "r²SCAN single point with band energies, 2 runs (26 atoms, bands at 1 k-point): 8 s (12 k-points) and 10 s (20 k-points) on 4 vCPUs (AMD EPYC).", "HSE06 single point with band energies (26 atoms, 12 k-points, bands at 1 k-point): 19 s on 16 vCPUs (AMD EPYC).", "HSE06 single point, 4 runs (cell with vacuum): from 41 s (52 atoms, 4 k-points) to 4.1 min (104 atoms, 2 k-points) on 16 vCPUs (AMD EPYC), summing to 7.5 min.", "Together these used 14 vCPU-hours.", "These runs were for 4 cuts of its faces together."]}}